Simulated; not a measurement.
{"formula": "WCr3Ir4", "space_group": "I4/mmm", "property": "altermagnetism and spin splitting", "method": {"name": "r²SCAN", "program": "dft", "known_error": "Its classing of a given order agreed with a second analysis for all 137 antiferromagnets in our tests, so it is as sure as the calculated order and structure."}, "notes": ["The values leave out spin–orbit coupling.", "The remaining notes are on the crystal's structure and ground state.", "r²SCAN puts the magnetic metals Cr, Fe and Co too low in energy beside many of their compounds, so one that has been made can seem unstable, most of all where that element is among its competing phases.", "r²SCAN can give a metal moments that are too large, or that the real one lacks, and can choose the wrong order.", "r²SCAN's large moments on Cr made several metals' volumes over 5% too large in our tests."], "values": {"is_altermagnet": false, "largest_spin_moment_within_a_sphere_μB": 2.73}, "structure": {"cell": {"a": 3.879, "c": 14.881}, "sites": [["W", "2a", 0, 0, 0], ["Cr", "2b", 0, 0, 0.5], ["Cr", "4e", 0, 0, 0.2505], ["Ir", "8g", 0, 0.5, 0.1243]], "relaxed_in": "r²SCAN", "starting_structure": "a calculated one from the Alexandria database"}, "ground_state": {"method": "r²SCAN", "program": "dft", "energy_above_hull_meV_per_atom": 14, "magnetic_order": "antiferromagnetic"}, "notes_on_the_results": {"notes": ["In the calculated order, spins are opposed in all of the Cr2–Cr2 pairs at 2.74 Å and in none of the Cr1–Cr2 pairs at 3.71 Å. An element's sites are numbered as they come in the structure. The real crystal's pattern can be another.", "It isn't an altermagnet, since a translation takes one spin's atoms to the other's, which makes the two spins' bands the same at every k-point. None of the orders that were searched is one."]}}